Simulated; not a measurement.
{"material": "amorphous Si₁O₁.₄₅N₀.₃₆ on Ga₂AsP", "family": "amorphous insulators on silicon, germanium and other cubic channels", "design": {"channel": "Ga2AsP", "host": "Si", "guest": null, "share": 0.2, "nitrogen": 0.2}, "what": "band alignment of amorphous Si₁O₁.₄₅N₀.₃₆ and Ga₂AsP(001), as the mean of 10 stacks", "method": "A stack is periodic, with two abrupt interfaces on Ga₂AsP(001), and has no native oxide, interlayer, hydrogen or fixed charge. Both of the channel's faces end in Ga. The insulator has just enough extra anions to take the electrons of the faces' cut bonds. The channel is an unstrained, ordered cell of eight atoms, and not a random alloy. The insulator was melted and quenched between the faces by the learned potential PET-MAD, with every mass set to 25 u, under restraints that keep the channel whole, its back bonds free of anions, the anions apart and the film unpolarised. Then r²SCAN relaxed it for up to about eight steps at one k-point, with the channel's inner planes held, and lined up the two sides by the potentials at their atoms. The insulator's edges are medians over 6 cells of the glass alone, which PET-MAD quenched and r²SCAN relaxed. They are from PBE0 with 1/ε∞ of exact exchange, in one snapshot of PET-MAD's zero-point and 300 K vibrations. The channel's edges are HSE06's at r²SCAN's lattice, with the valence edge raised as spin–orbit coupling raises r²SCAN's. The code is our DFT code, but for the channel's lattice and spin–orbit shift and the glass's ε∞, which are VASP's. The optical permittivity is from r²SCAN in VASP.", "check_against_measurements": {"summary": "This method failed its check, against internal photoemission from one group on 12 channels and photoemission from seven groups on silicon. Between channels, a change in the insulator's conduction edge over the channel's valence edge was 0.68 eV off (root mean square), where 0.5 was allowed and predicting no change gives 0.70. A change of insulator was 0.69 eV off for electrons, against 0.64, and 0.87 for holes, against 0.92. Without silica, both were about twice as far off as predicting no change. Against internal photoemission, the conduction edges of insulators other than silica lay 0.5 eV too low on silicon, on average, and 0.5 eV too high on germanium. Barriers for holes were 0.7 eV too high on average, and Al₂O₃'s and HfO₂'s on silicon 0.9 to 2.3 eV too high. Nine of the alloy channels weren't compared, SiGe among them. The channel's gap, which the barrier for electrons subtracts, is unchecked, as are the density, the permittivity and the bonds.", "properties": {}}, "caveats": ["The potential feels no long-range field, and it sets where the ions near the interface end up, and so the interface's dipole. Melting eight pairs again in r²SCAN moved their mean barriers by up to 0.7 eV, and the standard errors leave that out.", "A stack has a gap if r²SCAN gives it over 0.3 eV at its one k-point. The others are averaged in, and the mean is unsound if they are the majority.", "By our own rule, a cell is partly crystallised if its cations' strongest Bragg peak is over half a perfect crystal's. Glassy ones have 0.15 to 0.4 of it, and some lie between.", "The hybrid's gaps of these glasses can miss those of real films by about 2 eV either way. Silica's is 9.9 eV against a measured 8.9 (Afanas'ev and Stesmans, 2000)."], "percent_of_stacks_with_a_gap": 60.0, "channel_gap_ev": 1.815, "values": {"electron_barrier_ev": 3.496, "hole_barrier_ev": 2.09, "insulator_gap_ev": 7.4, "density_g_cm3": 2.407, "optical_permittivity": 2.474}, "standard_errors_of_sampling": {"electron_barrier_ev": 0.218, "hole_barrier_ev": 0.204, "insulator_gap_ev": 0.195, "density_g_cm3": 0.061, "optical_permittivity": 0.042}, "standard_deviation_between_stacks_ev": 0.563, "with_the_glass_edges_from": {"r2scan": {"electron_barrier_ev": 2.812, "hole_barrier_ev": 0.182}, "hse06": {"electron_barrier_ev": 3.087, "hole_barrier_ev": 0.921}, "dielectric_dependent_pbe0_at_rest": {"electron_barrier_ev": 3.948, "hole_barrier_ev": 2.251}}, "partly_crystallised_but_counted_with_the_rest": {"stacks": "0 of 10", "cells_of_the_glass": "0 of 6"}, "definitions": "The barrier for holes is the channel's valence edge less the insulator's, and that for electrons is the insulator's conduction edge less the channel's. By our own rule, the glass's valence edge passes over one filled level for every 20 anions, which in oxides usually puts it 0.2 to 0.7 eV under the highest, and with nitrogen can put it further. Its conduction edge passes over up to as many empty levels that are spread over fewer than ten atoms.", "run_times": ["r²SCAN and HSE06 on the channel's crystal in our DFT code (8 atoms): 49 s on 16 vCPUs (AMD EPYC).", "melt, quench and vibrations of the glass with PET-MAD, 6 runs (121 atoms): 1,526 to 1,768 s each on 4 vCPUs (Intel Xeon).", "r²SCAN relaxation of the glass in our DFT code, 6 runs (121 atoms): 119 to 493 s each on 16 vCPUs (AMD EPYC, Intel Xeon).", "levels of the glass in our DFT code, once with HSE06 and twice with dielectric-dependent PBE0, 6 runs (121 atoms): 172 to 542 s each on 16 vCPUs (AMD EPYC, Intel Xeon).", "melt and quench of the insulator on the channel with PET-MAD, 10 runs (243 atoms): 580 to 2,137 s each on 16 vCPUs (AMD EPYC, Intel Xeon).", "r²SCAN relaxation of the stack in our DFT code, 10 runs (243 atoms): 220 to 588 s each on 16 vCPUs (AMD EPYC, Intel Xeon)."]}